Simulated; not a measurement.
{"formula": "Fe3Te4", "space_group": "R-3", "property": "plasma frequency and Fermi velocity", "method": {"name": "r²SCAN", "program": "The DFT code and BoltzTraP2 26.3.1", "known_error": "In our tests on 28 metals, its plasma frequencies missed the measured ones by 13% in the median and were mostly too high, most of all in the magnets Fe and FeSn, at 1.7 and 2.6 times the measured."}, "notes": ["BoltzTraP2 interpolated the bands from 6580 irreducible k-points. The sums over the Fermi surface are at 300 K, without spin–orbit coupling. The plasma frequency is Drude's, unscreened. All electrons are taken to have one mean free path λ, which isn't calculated. Correlations that make electrons heavier are left out.", "These are the figures of the magnetic order that is given, and can change much with that order.", "The remaining notes are on the crystal's structure and ground state.", "r²SCAN can give a metal moments that are too large, or that the real one lacks, and can choose the wrong order."], "values": {"plasma_frequency_eV": 2.31, "rms_fermi_velocity_1e5_m_per_s": 3.45, "resistivity_times_mean_free_path_1e-16_ohm_m2": 35.0, "lowest_plasma_frequency_eV": 2.15, "highest_plasma_frequency_eV": 2.39, "resistivity_times_mean_free_path_along_best_axis_1e-16_ohm_m2": 33.7, "resistivity_times_mean_free_path_along_worst_axis_1e-16_ohm_m2": 37.9, "spin_polarisation_of_current_percent": 75}, "structure": {"cell": {"a": 10.032, "c": 11.253}, "sites": [["Fe", "18f", 0.0079, 0.1465, 0.3955], ["Te", "6c", 0, 0, 0.2019], ["Te", "18f", 0.0155, 0.3687, 0.2494]], "relaxed_in": "r²SCAN", "starting_structure": "a calculated one from the Open Quantum Materials Database"}, "ground_state": {"method": "r²SCAN", "program": "dft", "energy_above_hull_meV_per_atom": 74, "magnetic_order": "ferromagnetic"}, "notes_on_the_results": {"notes": ["The plasma frequency is 2.39 eV in the ab plane and 2.15 along c, with a root mean square of 2.31.", "The resistivity times λ is 33.7 × 10⁻¹⁶ Ω m² in the ab plane and 37.9 along c, with a harmonic mean of 35.0.", "The mean plasma frequency is 2.16 eV for the majority spin and 0.81 eV for the minority spin, which add in squares. In these sums the two spins have 0.29 and 0.11 states per eV and atom, with root-mean-square velocities of 3.77 and 2.35 × 10⁵ m/s. With one relaxation time, the current's spin polarisation is 75%, in favour of the majority spin."]}, "run_times": {"this_property": ["r²SCAN single point with band energies, 34 runs (14 atoms, 275 k-points, spin-polarised): from 37 s (bands at 46 k-points) to 2.2 min (bands at 387 k-points) on 16 vCPUs (AMD EPYC), summing to 59 min.", "BoltzTraP2, band interpolation and Boltzmann transport, 5 runs (14 atoms, 13 bands): from 3 s (46 irreducible k-points) to 33 s (2,300 irreducible k-points) on 4 vCPUs (AMD EPYC), summing to 50 s.", "BoltzTraP2, band interpolation and Boltzmann transport (14 atoms, 13 bands, 6,580 irreducible k-points): 3.3 min on 32 vCPUs (AMD EPYC).", "Together these used 18 vCPU-hours."]}}